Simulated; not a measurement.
{"title": "The residual resistivity of WC (WC type) with H on sites of C, 11.8 for each 100 of all its sites, which is 24% of its C sites", "composition, at.%": {"W": 50.0, "C": 38.2, "H": 11.8}, "the perfect crystal": "WC (WC type), P-6m2 (187)", "series": ["The residual resistivity of WC (WC type) with H on sites of C", "The residual resistivity of WC (WC type) with defects, about 12 for each 100 of all the crystal's sites", "The residual resistivity of carbides with H on sites of C, about 12 for each 100 of all the crystal's sites"], "method": "The Kubo–Greenwood formula, summed by our own script on the levels and velocities of plane-wave PAW DFT in VASP 6.6.1, in r²SCAN, PBEsol and LDA, all on structures that PBEsol relaxed at 520 eV on 2×2×2 k-points. Each method has one self-consistent run on each cell, on 8 other inequivalent k-points, at 400 eV, with a Gaussian smearing of 0.1 eV and the PBE PAW datasets H, C and W. The runs have no spin, and no moments were tried. A periodic cell conducts perfectly by itself, so each one's conductivity, as a mean over directions, was summed with an added scattering rate η of 0.1 to 0.5 eV (a Lorentzian's half width), and fitted to 1/(ρ + aη) + cη. The result is the cells' mean ρ, and the extrapolation is our own. The atoms are at rest, so it leaves out phonons, as well as grain boundaries, surfaces, spin–orbit coupling and localisation beyond the cell.", "structures found by": "Three supercells of different shapes each had 102 W and 102 C sites. In each, 24 random C atoms were replaced by H. Each cell was shaken and relaxed on the learned potential PET-MAD, and PBEsol then relaxed its atoms and its cell. The disorder is frozen in, and wasn't annealed. We didn't calculate whether the crystal would hold so much, or would hold it in this form, so a real film may instead have other defects, clusters or a second phase.", "our tests": "We compared about 680 of our results with about 3 defects for each 100 sites, in PBEsol, with the dilute limit by another method and program, which they needn't match exactly. In hosts with ample carriers, about 530 defects with no spin gave a median of 0.99 times that limit, with four fifths between 0.78 and 1.22 times, and all between 0.3 and 2.5. Another 70 weak scatterers, whose limit is under 5 µΩ·cm, gave 0.8 to 2.3 times, and 34 that were run with spin 0.2 to 1.9. In semimetals and other hosts with few carriers, 46 gave 0.1 to 3.3 times. That leaves out the cases that we call unresolved and ten whose guests lay in another place, and no larger amount was compared. The functionals share these errors, so their spread is no bound on them.", "lab check": "This method narrowly passed its lab check on crystals. r²SCAN (or PBEsol, for three with moments) was off by a factor of 1.32 on average, where our limit for passing is 1.35, against the measured residual resistivities of 21 crystals with 2 to 26% of vacancies or solutes. It gave 0.6 to 1.3 times the measured value, but 3.5 times for one nitride whose perfect crystal is unstable. It put in the right order all ten pairs that differ only in amount, and whose measured values differ by over 20%. None had interstitials or exchanged atoms, and none was of NiAl, TiN, Ru, Mo, Rh or Ir.", "doubts": ["Some of these results are doubtful; see the notes after them."], "results": {"r²SCAN": {"the residual resistivity, in µΩ·cm": 164, "the same from each cell alone, µΩ·cm": [144, 153, 193], "the same from η of 0.2 to 0.6 eV, µΩ·cm": 170, "the same for the perfect crystal, which should give zero, µΩ·cm": 1.4, "states at the Fermi level, per eV and atom": 0.32, "the perfect crystal's states there": 0.12}, "PBEsol": {"the residual resistivity, in µΩ·cm": 159, "the same from each cell alone, µΩ·cm": [145, 146, 184], "the same from η of 0.2 to 0.6 eV, µΩ·cm": 164, "the same for the perfect crystal, which should give zero, µΩ·cm": 1.1, "states at the Fermi level, per eV and atom": 0.35, "the perfect crystal's states there": 0.15}, "LDA": {"the residual resistivity, in µΩ·cm": 155, "the same from each cell alone, µΩ·cm": [142, 143, 180], "the same from η of 0.2 to 0.6 eV, µΩ·cm": 160, "the same for the perfect crystal, which should give zero, µΩ·cm": 0.9, "states at the Fermi level, per eV and atom": 0.35, "the perfect crystal's states there": 0.16}}, "the methods' range, as % of their mean": 6, "the resistivity over the number of defects for each 100 of all the sites, µΩ·cm": {"r²SCAN": 14, "PBEsol": 14, "LDA": 13}, "each element's rough share of the states at the Fermi level within the atoms' spheres, in r²SCAN, %": {"W": 95, "C": 5, "H": 0}, "the relaxed cells, in PBEsol": {"density, g/cm³": 15.7, "the perfect crystal's density, g/cm³": 15.8, "swelling over the perfect crystal with as many sites, % by volume (unsure by 0.5 points or more)": -0.7, "the largest principal strain of any cell against the perfect crystal, at equal volumes, % (unsure by up to 2 points)": 2.1, "rms move of the atoms from their sites, Å": 0.27, "shortest and typical distance from an atom of the first element to the nearest of the second, Å": {"H–H": [1.92, 2.5], "H–C": [2.16, 2.6], "H–W": [1.79, 1.95], "C–C": [2.76, 2.83], "C–W": [2.1, 2.16], "W–W": [2.6, 2.81]}}, "the first cell": {"vectors, Å": [[8.641, -0.019, -8.526], [5.768, 9.965, 5.714], [7.218, -7.454, 8.527]], "atoms, Å": [["H", 2.95, 1.82, 1.44], ["H", 8.76, -3.16, 7.05], ["H", 7.23, -0.9, 4.32], ["H", 18.75, -0.89, 4.37], ["H", 17.33, 1.62, 1.64], ["H", 8.68, 3.85, 2.01], ["H", 15.68, -3.53, 4.42], ["H", 13.16, -0.85, -1.4], ["H", 13.94, -1.94, 4.32], ["H", 11.75, 1.66, 1.63], ["H", 11.09, 1.79, 10.1], ["H", 10.45, 4.41, -4.34], ["H", 11.04, 3.78, 1.5], ["H", 8.88, 6.35, -1.0], ["H", 8.82, 6.52, 1.56], ["H", 10.0, 6.33, 4.15], ["H", 14.56, 1.42, 4.01], ["H", 14.29, 1.33, 6.54], ["H", 14.4, 1.3, 9.36], ["H", 13.26, 4.15, 1.53], ["H", 12.02, 6.45, 4.36], ["H", 5.04, -1.74, 1.3], ["H", 4.06, -0.04, 1.43], ["H", 10.27, -5.63, 4.33], ["C", 15.84, -5.82, 1.44], ["C", 14.38, -3.31, -1.41], ["C", 4.31, -0.82, 4.24], ["C", 10.05, -5.76, 7.13], ["C", 11.48, 1.7, -4.27], ["C", 8.61, -3.34, 4.26], ["C", 17.3, -3.32, 1.44], ["C", 7.15, -0.85, 1.44], ["C", 7.17, -0.85, 7.09], ["C", 12.96, -5.77, 4.27], ["C", 5.74, 1.65, -1.41], ["C", 5.75, 1.69, 1.43], ["C", 5.77, 1.68, 4.25], ["C", 14.35, 1.66, -1.42], ["C", 4.36, 4.18, 1.42], ["C", 4.3, 4.23, 4.26], ["C", 11.51, -3.32, 1.42], ["C", 11.52, -3.3, 4.24], ["C", 11.46, -3.31, 7.12], ["C", 10.08, -0.84, -1.43], ["C", 10.08, -0.79, 1.42], ["C", 10.04, -0.82, 4.24], ["C", 10.03, -0.86, 7.1], ["C", 10.11, -0.75, 9.93], ["C", 8.62, 1.68, -4.25], ["C", 8.61, 1.63, -1.42], ["C", 8.68, 1.68, 1.43], ["C", 8.61, 1.67, 4.25], ["C", 8.6, 1.67, 7.12], ["C", 7.17, 4.14, -1.37], ["C", 7.18, 4.22, 4.29], ["C", 7.15, 4.17, 7.14], ["C", 13.07, -0.76, 9.81], ["C", 5.75, 6.71, 4.22], ["C", 14.37, 6.66, -1.4], ["C", 14.39, -3.3, 1.45], ["C", 12.94, -0.8, 1.39], ["C", 12.85, -0.87, 6.98], ["C", 11.5, 1.64, -1.43], ["C", 11.47, 1.68, 4.29], ["C", 11.48, 1.68, 7.15], ["C", 20.14, 1.65, 4.3], ["C", 9.98, 4.18, -1.34], ["C", 10.09, 4.17, 4.34], ["C", 10.08, 4.15, 7.18], ["C", 10.05, 4.11, 10.01], ["C", 8.64, 6.66, 7.14], ["C", 11.5, -3.34, -4.25], ["C", 7.19, 9.13, 4.27], ["C", 1.44, -0.8, 1.42], ["C", 15.9, -0.83, 1.38], ["C", 15.85, -0.86, 4.25], ["C", 14.39, 1.7, 1.42], ["C", 12.92, 4.15, -1.39], ["C", 12.92, 4.14, 4.33], ["C", 12.91, 4.13, 7.19], ["C", 12.95, 4.1, 10.01], ["C", 7.18, -5.76, 7.15], ["C", 11.44, 6.66, -1.39], ["C", 11.49, 6.59, 1.47], ["C", 5.74, -3.34, 4.26], ["C", 10.02, 9.22, 1.42], ["C", 4.27, -0.85, -1.43], ["C", 17.21, 1.61, 4.33], ["C", 17.24, 1.67, 7.17], ["C", 15.82, 4.13, 1.45], ["C", 15.81, 4.11, 4.33], ["C", 15.82, 4.12, 7.18], ["C", 14.38, 6.61, 1.45], ["C", 8.61, -3.33, -1.4], ["C", 8.59, -3.34, 1.43], ["C", 12.93, 9.11, -1.39], ["C", 7.17, -0.85, -4.26], ["C", 7.16, -0.87, -1.42], ["C", 18.7, 4.15, 4.33], ["C", 12.94, -5.81, 1.43], ["C", 11.51, -3.31, -1.41], ["C", 10.05, -0.84, -4.26], ["W", 21.59, 2.49, 5.74], ["W", 5.73, -4.98, 5.71], ["W", 4.31, -2.52, 2.85], ["W", 10.07, -7.4, 5.72], ["W", 2.83, 0.01, -0.03], ["W", 2.85, 0.03, 2.87], ["W", 8.6, -5.02, 2.86], ["W", 8.6, -4.98, 5.71], ["W", 8.63, -4.98, 8.56], ["W", 7.17, -2.52, 0.01], ["W", 7.17, -2.52, 2.85], ["W", 7.18, -2.5, 5.68], ["W", 12.94, -7.45, 2.85], ["W", 5.73, 0.01, -2.85], ["W", 5.73, -0.01, -0.02], ["W", 5.74, 0.04, 2.85], ["W", 5.72, 0.02, 5.69], ["W", 4.31, 2.5, -0.01], ["W", 4.33, 2.55, 2.87], ["W", 10.15, -2.41, 11.32], ["W", 11.49, -4.99, 0.02], ["W", 11.51, -4.97, 2.83], ["W", 11.51, -4.95, 5.7], ["W", 10.06, -2.5, -2.84], ["W", 10.06, -2.49, 0.0], ["W", 10.05, -2.49, 2.83], ["W", 10.05, -2.49, 5.65], ["W", 10.09, -2.47, 8.55], ["W", 8.61, -0.01, -5.67], ["W", 8.61, -0.02, -2.84], ["W", 8.61, -0.02, 0.0], ["W", 8.62, 0.02, 2.8], ["W", 8.59, 0.0, 5.69], ["W", 8.64, 0.0, 8.48], ["W", 7.18, 2.49, -2.81], ["W", 7.19, 2.46, -0.01], ["W", 7.21, 2.55, 2.84], ["W", 7.18, 2.51, 5.69], ["W", 12.95, -2.45, 8.47], ["W", 5.8, 5.06, 2.83], ["W", 5.73, 5.02, 5.7], ["W", 14.38, -4.97, 0.02], ["W", 14.39, -4.96, 2.84], ["W", 12.95, -2.5, -2.86], ["W", 12.94, -2.49, 0.02], ["W", 12.93, -2.43, 2.83], ["W", 12.91, -2.56, 5.69], ["W", 11.48, 0.01, -2.87], ["W", 11.49, 0.0, -0.02], ["W", 11.53, 0.04, 2.86], ["W", 11.4, 0.03, 5.68], ["W", 11.54, -0.02, 8.45], ["W", 11.59, 0.12, 11.27], ["W", 10.05, 2.49, -5.68], ["W", 10.04, 2.51, -2.81], ["W", 10.06, 2.46, -0.05], ["W", 10.07, 2.55, 2.91], ["W", 10.04, 2.51, 5.72], ["W", 10.03, 2.48, 8.54], ["W", 15.79, -2.41, 5.83], ["W", 8.49, 4.82, 0.34], ["W", 8.65, 5.31, 3.13], ["W", 8.62, 4.96, 5.79], ["W", 8.62, 4.98, 8.59], ["W", 7.13, 7.61, 2.73], ["W", 7.18, 7.48, 5.71], ["W", 15.83, -2.51, 0.01], ["W", 15.87, -2.49, 2.83], ["W", 14.41, 0.01, -0.01], ["W", 14.47, -0.03, 2.71], ["W", 14.09, -0.08, 5.3], ["W", 14.47, -0.06, 8.05], ["W", 12.93, 2.51, -2.85], ["W", 12.93, 2.47, -0.02], ["W", 13.02, 2.44, 3.0], ["W", 12.89, 2.5, 5.76], ["W", 12.95, 2.44, 8.61], ["W", 12.96, 2.54, 11.48], ["W", 11.48, 4.99, -2.79], ["W", 11.45, 4.97, 0.01], ["W", 11.51, 4.96, 2.9], ["W", 11.51, 5.02, 5.78], ["W", 11.5, 4.94, 8.63], ["W", 10.04, 7.49, 0.08], ["W", 10.02, 7.56, 2.79], ["W", 9.94, 7.45, 5.64], ["W", 17.29, -0.02, 2.88], ["W", 17.13, 0.01, 5.79], ["W", 15.8, 2.5, -0.01], ["W", 15.83, 2.49, 2.87], ["W", 15.79, 2.47, 5.75], ["W", 15.76, 2.42, 8.56], ["W", 14.37, 4.97, 0.02], ["W", 14.39, 4.96, 2.91], ["W", 14.37, 4.96, 5.75], ["W", 12.92, 7.46, -2.81], ["W", 12.92, 7.45, 0.03], ["W", 12.94, 7.44, 2.86], ["W", 18.66, 2.48, 2.97], ["W", 18.69, 2.47, 5.75], ["W", 17.26, 4.97, 2.9], ["W", 15.82, 7.46, 0.03]]}, "notes_on_the_results": {"doubts": ["A relaxation stopped early, with forces of up to 0.12 eV/Å and pressures of up to 0.1 GPa."]}, "run_times": ["relaxations with the learned potential PET-MAD, and not DFT, 4 runs (204 atoms): 20 to 115 s each on 4 vCPUs (Intel Xeon).", "PBEsol relaxation, in VASP, 11 runs (204 atoms): 679 to 5,095 s each on 32 vCPUs (AMD EPYC, Intel Xeon).", "r²SCAN single point with optical matrix elements, in VASP, 6 runs (204 atoms): 999 to 2,175 s each on 32 vCPUs (AMD EPYC).", "PBEsol single point with optical matrix elements, in VASP, 6 runs (204 atoms): 882 to 1,627 s each on 32 vCPUs (AMD EPYC).", "LDA single point with optical matrix elements, in VASP, 6 runs (204 atoms): 912 to 1,536 s each on 32 vCPUs (AMD EPYC, Intel Xeon)."]}